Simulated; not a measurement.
{"formula": "NaSr3Mg8", "space_group": "R3m", "property": "plasma frequency and Fermi velocity", "method": {"name": "r²SCAN", "program": "The DFT code and BoltzTraP2 26.3.1", "known_error": "In our tests on 28 metals, its plasma frequencies missed the measured ones by 13% in the median and were mostly too high, most of all in the magnets Fe and FeSn, at 1.7 and 2.6 times the measured."}, "notes": ["BoltzTraP2 interpolated the bands from 1248 irreducible k-points. The sums over the Fermi surface are at 300 K, without spin–orbit coupling. The plasma frequency is Drude's, unscreened. All electrons are taken to have one mean free path λ, which isn't calculated. Correlations that make electrons heavier are left out."], "values": {"plasma_frequency_eV": 3.92, "rms_fermi_velocity_1e5_m_per_s": 5.37, "resistivity_times_mean_free_path_1e-16_ohm_m2": 19.3}, "structure": {"cell": {"a": 6.381, "c": 31.245}, "sites": [["Na", "3a", 0, 0, 0], ["Sr", "3a", 0, 0, 0.1235], ["Sr", "3a", 0, 0, 0.502], ["Sr", "3a", 0, 0, 0.628], ["Mg", "3a", 0, 0, 0.314], ["Mg", "3a", 0, 0, 0.8134], ["Mg", "9b", 0.1663, 0.8337, 0.3966], ["Mg", "9b", 0.1666, 0.8334, 0.8973]], "relaxed_in": "r²SCAN", "starting_structure": "a calculated one from the Alexandria database"}, "ground_state": {"method": "r²SCAN", "program": "dft", "energy_above_hull_meV_per_atom": 27, "magnetic_order": "none"}, "notes_on_the_results": {"notes": ["On their own k-mesh, these sums have 0.62 states per eV and atom at the Fermi level."]}, "run_times": {"this_property": ["r²SCAN single point with band energies (12 atoms, 108 k-points, bands at 32 k-points): 46 s on 4 vCPUs (Intel Xeon).", "r²SCAN single point with band energies, 8 runs (12 atoms, 108 k-points): from 23 s (bands at 169 k-points) to 77 s (bands at 1,248 k-points) on 16 vCPUs (Intel Xeon), summing to 5.9 min.", "BoltzTraP2, band interpolation and Boltzmann transport, 5 runs (12 atoms, 9 bands): from 3 s (32 irreducible k-points) to 14 s (1,248 irreducible k-points) on 4 vCPUs (AMD EPYC), summing to 35 s.", "Together these used 1.7 vCPU-hours."]}}